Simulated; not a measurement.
{"formula": "Na2TiSe3", "space_group": "C2/m", "property": "effective masses", "method": {"name": "r²SCAN without spin–orbit coupling or phonons, as the bare bands' conductivity masses, averaged over each edge's carriers at 300 K", "program": "The DFT code and BoltzTraP2 26.3.1", "known_error": "In our tests against HSE06 with spin–orbit coupling, r²SCAN's mean masses were 8% off for the electrons of 12 semiconductors and 13% off for the holes of nine, which were mostly too light."}, "notes": ["A carrier's mass is the harmonic mean over directions.", "The distance to the next band is the least at one k-point, among the states within 0.1 eV of the edge.", "Coordinates of k are in the reciprocal axes of the conventional cell."], "caution": "Some of these results are doubtful; see the notes after them.", "structure": {"cell": {"a": 6.75, "b": 11.73, "c": 7.187, "beta": 108.7}, "sites": [["Na", "2a", 0, 0, 0], ["Na", "2d", 0, 0.5, 0.5], ["Na", "4g", 0, 0.3464, 0], ["Ti", "4h", 0, 0.1703, 0.5], ["Se", "4i", 0.2024, 0, 0.7122], ["Se", "8j", 0.2416, 0.1854, 0.2839]], "relaxed_in": "r²SCAN", "starting_structure": "a calculated one from the Alexandria database"}, "values": {"electron_mass_mₑ": 2.6, "electron_masses_by_direction_mₑ": {"along a": 1.5, "along b": 2.5, "normal to the ab plane": 10}, "electron_density_of_states_mass_mₑ": 7.1, "effective_density_of_conduction_states_at_300_K_per_cm3": 4.8e+20, "conduction_bottom_at": "near k = (0.46, 0.44, −0.24)", "distance_to_the_next_conduction_band_eV": 0.02, "hole_mass_mₑ": 0.56, "hole_masses_by_direction_mₑ": {"along a": 0.27, "along b": 0.74, "normal to the ab plane": 5.1}, "hole_density_of_states_mass_mₑ": 0.87, "effective_density_of_valence_states_at_300_K_per_cm3": 2e+19, "valence_top_at": "Γ", "distance_to_the_next_valence_band_eV": 0.04}, "ground_state": {"method": "r²SCAN", "program": "dft", "energy_above_hull_meV_per_atom": 0, "magnetic_order": "none"}, "notes_on_the_results": {"notes": ["HSE06 puts the conduction bottom at zone-boundary point k = (0, 1, 0), so the electrons' masses may differ from these.", "The remaining notes are on the crystal's structure and ground state.", "At its size, the gap in r²SCAN is typically 20 to 40% too narrow, by our tests, and can be under half the real one."]}, "run_times": {"this_property": ["r²SCAN single point with band energies, 6 runs (12 atoms, 100 k-points): from 8 s (bands at 64 k-points) to 20 s (bands at 320 k-points) on 16 vCPUs (AMD EPYC), summing to 69 s.", "r²SCAN single point with band energies (12 atoms, 100 k-points, bands at 1 k-point): 13 s on 4 vCPUs (Intel Xeon).", "BoltzTraP2, band interpolation and Boltzmann transport (12 atoms, 8 bands, 689 irreducible k-points): 30 s on 4 vCPUs (AMD EPYC).", "Together these used 21 vCPU-minutes."]}}